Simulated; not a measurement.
{"material": "amorphous Ta₁O₂.₁₄N₀.₂₄ on monolayer MoS₂", "family": "amorphous insulators on monolayer channels", "design": {"channel": "MoS2", "host": "Ta", "guest": null, "share": 0.3, "nitrogen": 0.1}, "what": "one periodic stack of amorphous Ta₁O₂.₁₄N₀.₂₄ and monolayer MoS₂, with two interfaces", "formula": "Mo12Ta32H8N8O72S24", "method": "A stack is periodic, with one perfect trigonal prismatic sheet of 12 formula units between the two faces of a film of the insulator. The film was melted and quenched alone by the learned potential PET-MAD, with every mass set to 25 u, and four hydrogens on each face, which extra anions balance (two H₂O in an oxide). Restraints kept it within 21 Å, the anions apart, and each hydrogen on an anion near its face. That potential, with D3's dispersion, laid the sheet on the film and set the stack's height. Then r²SCAN+rVV10 relaxed its atoms for up to about eight steps at Γ, and r²SCAN at one other k-point lined up the sheet and the film's middle by the potentials at their atoms. The insulator's edges are medians over 6 cells of the glass alone, which PET-MAD quenched and r²SCAN relaxed. They are from PBE0 with 1/ε∞ of exact exchange, in one snapshot of PET-MAD's zero-point and 300 K vibrations. The sheet is cut from the 2H crystal, as r²SCAN+rVV10 relaxes that. Its edges are the free sheet's in HSE06, each moved as spin–orbit coupling moves r²SCAN's. The code is our DFT code, but for the crystal, the spin–orbit shifts and the glass's ε∞, which are VASP's.", "check_against_measurements": {"summary": "This method failed its check, against 20 barriers for holes by photoemission on MoS₂ and WS₂ of one or more layers. A change of insulator was 1.31 eV off (root mean square), where 0.5 was allowed and predicting no change gives 1.28. The values were 1.0 eV off, and the worst, one each of TiO₂ and ZnO, 2.5 eV. Three changes of channel on silica were 0.95 eV off, against 0.57. Six conduction edges by internal photoemission were from 0.4 eV too low to 1.4 eV too high. These figures are from before hydrogen was tethered to the anions in the melt. The channel's gap, which the barrier for electrons subtracts, is unchecked, as are the density, the permittivity and the bonds.", "properties": {}}, "caveats": ["The barriers rest on the dipoles of the film's faces, which the potential and the assumed amount of hydrogen set, and the standard errors leave that out. The potential feels no long-range field, and nothing keeps a film unpolarised. So a stack's barriers are for the film's middle, between faces whose own can differ by 2 eV. An insulator that is grown on a sheet may meet it quite differently, and its screening of the sheet's gap isn't included.", "A stack has a gap if r²SCAN gives it over 0.3 eV at its one k-point. The others are averaged in, and the mean is unsound if they are the majority.", "By our own rule, a cell is partly crystallised if its cations' strongest Bragg peak is over half a perfect crystal's. Glassy ones have 0.15 to 0.4 of it, and some lie between.", "The hybrid's gaps of these glasses can miss those of real films by about 2 eV either way. Silica's is 9.9 eV against a measured 8.9 (Afanas'ev and Stesmans, 2000).", "The quick quench leaves defects in some films, such as molecules of water, or silicon with under four anions."], "this_stack": {"electron_barrier_ev": 0.684, "hole_barrier_ev": 2.011, "r2scan_gap_at_one_k_point_ev": 2.046}, "mean_of_all_stacks": {"electron_barrier_ev": 0.907, "hole_barrier_ev": 1.786, "percent_with_a_gap": 100.0}, "partly_crystallised": false, "strongest_bragg_peak_of_the_cations": 0.235, "closest_pair_across_without_hydrogen": {"atoms": "S–O", "angstrom": 2.88}, "hydrogens_on_no_anion": 0, "oxygens_with_two_or_more_hydrogens": 0, "quench_ps": 14.4, "structure_from_learned_potential": {"lattice_angstrom": [[11.0, 0.0, 0.0], [-5.5, 9.526, 0.0], [0.0, 0.0, 26.448]], "sites_fractional": [["Mo", 0.1984, 0.6892, 0.0562], ["S", 0.8646, 0.3565, 0.9977], ["S", 0.8646, 0.3569, 0.1153], ["Mo", 0.3652, 0.0233, 0.0564], ["S", 0.0308, 0.6887, 0.9979], ["S", 0.0314, 0.6901, 0.1149], ["Mo", 0.1976, 0.1896, 0.0558], ["S", 0.8666, 0.8582, 0.9966], ["S", 0.8641, 0.8567, 0.1141], ["Mo", 0.3643, 0.5221, 0.0549], ["S", 0.0317, 0.1904, 0.9971], ["S", 0.0313, 0.189, 0.1148], ["Mo", 0.5327, 0.8577, 0.0555], ["S", 0.1968, 0.5222, 0.9971], ["S", 0.2002, 0.5232, 0.1145], ["Mo", 0.5306, 0.3559, 0.0558], ["S", 0.1986, 0.0227, 0.9973], ["S", 0.1976, 0.0236, 0.1148], ["Mo", 0.6994, 0.6903, 0.0545], ["S", 0.3638, 0.3549, 0.9967], ["S", 0.3638, 0.3571, 0.1141], ["Mo", 0.865, 0.0236, 0.0557], ["S", 0.5314, 0.6905, 0.9961], ["S", 0.5336, 0.6901, 0.1123], ["Mo", 0.6981, 0.1897, 0.0563], ["S", 0.3653, 0.8575, 0.9978], ["S", 0.3659, 0.8565, 0.115], ["Mo", 0.864, 0.5227, 0.0564], ["S", 0.5314, 0.1889, 0.9974], ["S", 0.5318, 0.1906, 0.1151], ["Mo", 0.0312, 0.8564, 0.0559], ["S", 0.6983, 0.5218, 0.9968], ["S", 0.6969, 0.5243, 0.1146], ["Mo", 0.0316, 0.3561, 0.0564], ["S", 0.6989, 0.0248, 0.9971], ["S", 0.6986, 0.0234, 0.1147], ["O", 0.2799, 0.8854, 0.4622], ["Ta", 0.6513, 0.1617, 0.5585], ["O", 0.9173, 0.8684, 0.7817], ["O", 0.7432, 0.286, 0.6121], ["Ta", 0.0539, 0.0295, 0.7424], ["O", 0.769, 0.1457, 0.5073], ["O", 0.6657, 0.9532, 0.6933], ["N", 0.617, 0.5752, 0.2772], ["O", 0.0582, 0.2007, 0.7417], ["Ta", 0.9514, 0.4647, 0.2611], ["Ta", 0.2561, 0.6704, 0.7459], ["Ta", 0.509, 0.3417, 0.686], ["O", 0.246, 0.9749, 0.3577], ["Ta", 0.382, 0.5043, 0.6448], ["N", 0.669, 0.0015, 0.591], ["O", 0.6577, 0.3154, 0.5158], ["O", 0.9648, 0.3008, 0.4249], ["Ta", 0.2686, 0.2139, 0.4676], ["O", 0.1058, 0.1456, 0.3361], ["O", 0.7932, 0.99, 0.4471], ["O", 0.4639, 0.6721, 0.6044], ["N", 0.9865, 0.4551, 0.7018], ["Ta", 0.5939, 0.993, 0.7529], ["O", 0.0314, 0.6289, 0.4257], ["N", 0.4567, 0.0255, 0.5517], ["O", 0.1401, 0.0621, 0.429], ["O", 0.5638, 0.692, 0.4253], ["O", 0.2876, 0.7545, 0.5428], ["O", 0.2138, 0.7059, 0.9095], ["N", 0.4428, 0.658, 0.2198], ["Ta", 0.7698, 0.135, 0.4169], ["Ta", 0.2643, 0.3347, 0.3339], ["O", 0.1823, 0.0274, 0.6978], ["O", 0.7344, 0.3217, 0.4107], ["Ta", 0.1463, 0.6761, 0.4864], ["O", 0.7936, 0.8019, 0.5057], ["Ta", 0.1054, 0.3765, 0.706], ["Ta", 0.1338, 0.3997, 0.4575], ["O", 0.1606, 0.2853, 0.503], ["O", 0.4512, 0.2678, 0.7519], ["O", 0.979, 0.7592, 0.8764], ["O", 0.8887, 0.9965, 0.5793], ["Ta", 0.839, 0.6767, 0.2725], ["O", 0.4502, 0.1594, 0.66], ["O", 0.4139, 0.8843, 0.6434], ["O", 0.4499, 0.3091, 0.2219], ["N", 0.7713, 0.1045, 0.3484], ["O", 0.2449, 0.3466, 0.2621], ["O", 0.7249, 0.817, 0.8762], ["O", 0.3062, 0.5261, 0.343], ["O", 0.5618, 0.093, 0.8159], ["O", 0.4585, 0.3938, 0.6203], ["O", 0.1958, 0.349, 0.6463], ["O", 0.7033, 0.4288, 0.6887], ["O", 0.7588, 0.4537, 0.251], ["O", 0.463, 0.4925, 0.7052], ["Ta", 0.1635, 0.7826, 0.8623], ["O", 0.9068, 0.8439, 0.4003], ["O", 0.5819, 0.198, 0.2948], ["O", 0.2037, 0.9241, 0.6118], ["N", 0.9629, 0.4602, 0.3317], ["O", 0.0706, 0.7693, 0.5205], ["O", 0.4517, 0.383, 0.4794], ["O", 0.5605, 0.7604, 0.3311], ["O", 0.0703, 0.4872, 0.5069], ["O", 0.4692, 0.269, 0.8529], ["O", 0.4427, 0.7925, 0.7618], ["O", 0.7082, 0.1904, 0.7305], ["O", 0.7974, 0.8083, 0.2381], ["Ta", 0.2535, 0.9379, 0.546], ["O", 0.1974, 0.0757, 0.7939], ["O", 0.1174, 0.4884, 0.2323], ["Ta", 0.423, 0.6867, 0.382], ["Ta", 0.6084, 0.7459, 0.2625], ["O", 0.2672, 0.599, 0.4404], ["O", 0.3058, 0.9688, 0.8549], ["Ta", 0.3895, 0.1248, 0.8041], ["Ta", 0.6999, 0.1197, 0.2854], ["Ta", 0.7513, 0.7339, 0.4409], ["O", 0.2525, 0.0998, 0.5232], ["O", 0.3811, 0.8304, 0.3752], ["Ta", 0.6046, 0.3624, 0.4575], ["Ta", 0.3816, 0.9896, 0.4082], ["O", 0.24, 0.3379, 0.4112], ["O", 0.8139, 0.5984, 0.3416], ["O", 0.7191, 0.5792, 0.8207], ["O", 0.9802, 0.8493, 0.3069], ["O", 0.9088, 0.2101, 0.6616], ["O", 0.2736, 0.5811, 0.6834], ["O", 0.4248, 0.3262, 0.3322], ["Ta", 0.3084, 0.9613, 0.6767], ["Ta", 0.4691, 0.8401, 0.5809], ["O", 0.6304, 0.9441, 0.2541], ["Ta", 0.072, 0.9706, 0.3613], ["Ta", 0.8047, 0.3273, 0.6819], ["Ta", 0.7601, 0.9609, 0.5241], ["Ta", 0.5641, 0.3698, 0.2736], ["Ta", 0.8777, 0.5069, 0.3842], ["O", 0.57, 0.0508, 0.4258], ["O", 0.9898, 0.6558, 0.2463], ["Ta", 0.8307, 0.7529, 0.838], ["O", 0.1912, 0.477, 0.7668], ["O", 0.5683, 0.8325, 0.518], ["O", 0.4152, 0.012, 0.744], ["O", 0.7191, 0.9781, 0.7971], ["Ta", 0.8215, 0.022, 0.6457], ["O", 0.8436, 0.2601, 0.2469], ["O", 0.427, 0.1836, 0.4286], ["O", 0.9151, 0.9555, 0.6855], ["O", 0.1561, 0.6877, 0.8033], ["N", 0.7354, 0.5533, 0.4407], ["O", 0.1985, 0.7794, 0.7074], ["H", 0.1662, 0.4356, 0.2378], ["H", 0.3934, 0.7076, 0.2058], ["H", 0.297, 0.3184, 0.2389], ["H", 0.3914, 0.5557, 0.2097], ["H", 0.7059, 0.9356, 0.8303], ["H", 0.6242, 0.1327, 0.8441], ["H", 0.6436, 0.7628, 0.8972], ["H", 0.5348, 0.3653, 0.8433]]}, "structure_after_r2scan": {"lattice_angstrom": [[11.0, 0.0, 0.0], [-5.5, 9.526, 0.0], [0.0, 0.0, 26.448]], "sites_fractional": [["Mo", 0.2483, 0.7503, 0.0612], ["S", 0.9149, 0.4175, 0.0027], ["S", 0.9143, 0.417, 0.1211], ["Mo", 0.4151, 0.0837, 0.0618], ["S", 0.0808, 0.7503, 0.0031], ["S", 0.0825, 0.7508, 0.1208], ["Mo", 0.2483, 0.2504, 0.0616], ["S", 0.9165, 0.9177, 0.0021], ["S", 0.9149, 0.9169, 0.1205], ["Mo", 0.4151, 0.5837, 0.0608], ["S", 0.0817, 0.2503, 0.0025], ["S", 0.0812, 0.2497, 0.1207], ["Mo", 0.5819, 0.9178, 0.061], ["S", 0.2473, 0.5825, 0.0025], ["S", 0.2479, 0.5832, 0.1196], ["Mo", 0.5817, 0.4171, 0.0617], ["S", 0.2487, 0.0837, 0.0026], ["S", 0.2482, 0.0838, 0.1208], ["Mo", 0.7496, 0.7509, 0.0609], ["S", 0.4151, 0.4163, 0.0023], ["S", 0.4149, 0.4182, 0.1202], ["Mo", 0.915, 0.0834, 0.0614], ["S", 0.5824, 0.7509, 0.0017], ["S", 0.5835, 0.7516, 0.1192], ["Mo", 0.7481, 0.2504, 0.0617], ["S", 0.4146, 0.9176, 0.0024], ["S", 0.4154, 0.9165, 0.1206], ["Mo", 0.915, 0.584, 0.062], ["S", 0.5814, 0.2502, 0.0027], ["S", 0.582, 0.2503, 0.1209], ["Mo", 0.0818, 0.9172, 0.0617], ["S", 0.7487, 0.5831, 0.0024], ["S", 0.7483, 0.5847, 0.1209], ["Mo", 0.0811, 0.4164, 0.0617], ["S", 0.7488, 0.0847, 0.0023], ["S", 0.748, 0.0831, 0.1205], ["O", 0.2576, 0.8605, 0.4592], ["Ta", 0.6345, 0.1393, 0.556], ["O", 0.92, 0.8604, 0.7839], ["O", 0.7376, 0.2723, 0.6057], ["Ta", 0.0465, 0.0174, 0.7429], ["O", 0.7486, 0.1233, 0.5039], ["O", 0.6549, 0.9367, 0.6914], ["N", 0.5919, 0.5498, 0.2739], ["O", 0.0408, 0.1845, 0.7419], ["Ta", 0.93, 0.4413, 0.2575], ["Ta", 0.2538, 0.6608, 0.7477], ["Ta", 0.5051, 0.3272, 0.6789], ["O", 0.2194, 0.9445, 0.3558], ["Ta", 0.3699, 0.4866, 0.6429], ["N", 0.6504, 0.9795, 0.5885], ["O", 0.6293, 0.2871, 0.5135], ["O", 0.9402, 0.2796, 0.4228], ["Ta", 0.2441, 0.1881, 0.4655], ["O", 0.0808, 0.1165, 0.334], ["O", 0.7714, 0.9655, 0.4442], ["O", 0.4426, 0.6477, 0.5995], ["N", 0.9778, 0.4363, 0.7001], ["Ta", 0.5883, 0.9832, 0.751], ["O", 0.0068, 0.6052, 0.4238], ["N", 0.4371, 0.0006, 0.5489], ["O", 0.1152, 0.0353, 0.427], ["O", 0.5361, 0.6612, 0.4237], ["O", 0.2669, 0.7341, 0.5406], ["O", 0.2372, 0.7309, 0.9145], ["N", 0.4158, 0.6328, 0.2212], ["Ta", 0.7467, 0.1109, 0.415], ["Ta", 0.2379, 0.3074, 0.3317], ["O", 0.1721, 0.0065, 0.698], ["O", 0.7087, 0.2976, 0.407], ["Ta", 0.1228, 0.6526, 0.4839], ["O", 0.7666, 0.7746, 0.5038], ["Ta", 0.1008, 0.3645, 0.7083], ["Ta", 0.1099, 0.3757, 0.4555], ["O", 0.1357, 0.2596, 0.5005], ["O", 0.4478, 0.2573, 0.7447], ["O", 0.9877, 0.7568, 0.8785], ["O", 0.8703, 0.974, 0.5762], ["Ta", 0.8141, 0.6485, 0.2702], ["O", 0.4422, 0.1392, 0.6552], ["O", 0.3974, 0.8609, 0.6417], ["O", 0.4231, 0.2805, 0.2222], ["N", 0.7478, 0.0834, 0.3461], ["O", 0.2171, 0.3178, 0.2603], ["O", 0.749, 0.8359, 0.8818], ["O", 0.2812, 0.4997, 0.3409], ["O", 0.5646, 0.0934, 0.812], ["O", 0.4384, 0.3704, 0.6158], ["O", 0.1849, 0.3303, 0.6484], ["O", 0.6989, 0.4139, 0.6802], ["O", 0.7332, 0.4272, 0.25], ["O", 0.4677, 0.4831, 0.6997], ["Ta", 0.1726, 0.7835, 0.8642], ["O", 0.8819, 0.8154, 0.3987], ["O", 0.5541, 0.1703, 0.2945], ["O", 0.1888, 0.9035, 0.6112], ["N", 0.9404, 0.4401, 0.3284], ["O", 0.0506, 0.7473, 0.5192], ["O", 0.4267, 0.3568, 0.4758], ["O", 0.5407, 0.7353, 0.3299], ["O", 0.0492, 0.4649, 0.5052], ["O", 0.4743, 0.2735, 0.8458], ["O", 0.4408, 0.7835, 0.7621], ["O", 0.6996, 0.1776, 0.7251], ["O", 0.7743, 0.783, 0.2371], ["Ta", 0.2336, 0.9142, 0.5448], ["O", 0.1991, 0.0827, 0.791], ["O", 0.0977, 0.4641, 0.2316], ["Ta", 0.3994, 0.6597, 0.3795], ["Ta", 0.5867, 0.725, 0.2606], ["O", 0.2432, 0.5751, 0.4379], ["O", 0.3051, 0.9694, 0.8498], ["Ta", 0.3908, 0.1245, 0.8002], ["Ta", 0.674, 0.0965, 0.283], ["Ta", 0.7251, 0.707, 0.439], ["O", 0.2332, 0.0761, 0.5211], ["O", 0.3623, 0.8073, 0.3724], ["Ta", 0.5789, 0.3341, 0.4546], ["Ta", 0.3594, 0.9639, 0.4052], ["O", 0.2138, 0.3115, 0.409], ["O", 0.7809, 0.5672, 0.3398], ["O", 0.7151, 0.5784, 0.8301], ["O", 0.956, 0.8165, 0.3059], ["O", 0.8932, 0.1891, 0.6565], ["O", 0.2711, 0.5663, 0.6854], ["O", 0.3994, 0.3014, 0.3314], ["Ta", 0.2996, 0.9461, 0.6751], ["Ta", 0.4495, 0.8186, 0.5782], ["O", 0.6015, 0.9183, 0.2539], ["Ta", 0.0472, 0.9426, 0.3596], ["Ta", 0.7993, 0.3096, 0.6761], ["Ta", 0.7388, 0.9366, 0.5214], ["Ta", 0.5396, 0.3451, 0.273], ["Ta", 0.8532, 0.482, 0.3817], ["O", 0.548, 0.0286, 0.4249], ["O", 0.9618, 0.6277, 0.2399], ["Ta", 0.8362, 0.7528, 0.8432], ["O", 0.1849, 0.4642, 0.7684], ["O", 0.5467, 0.8121, 0.5146], ["O", 0.4112, 0.0021, 0.7418], ["O", 0.7186, 0.9736, 0.7946], ["Ta", 0.8093, 0.001, 0.6432], ["O", 0.8188, 0.2369, 0.245], ["O", 0.3999, 0.1567, 0.4253], ["O", 0.9107, 0.9474, 0.6845], ["O", 0.1636, 0.6759, 0.8079], ["N", 0.7111, 0.527, 0.4397], ["O", 0.1932, 0.765, 0.7094], ["H", 0.1479, 0.4121, 0.2373], ["H", 0.3535, 0.6739, 0.2126], ["H", 0.2721, 0.2929, 0.2373], ["H", 0.3805, 0.5405, 0.2028], ["H", 0.7178, 0.953, 0.8302], ["H", 0.6323, 0.1411, 0.8383], ["H", 0.6696, 0.7916, 0.9044], ["H", 0.5453, 0.3716, 0.8407]]}, "definitions": "The barrier for holes is the channel's valence edge less the insulator's, and that for electrons is the insulator's conduction edge less the channel's. By our own rule, the glass's valence edge passes over one filled level for every 20 anions, which in oxides usually puts it 0.2 to 0.7 eV under the highest, and with nitrogen can put it further. Its conduction edge passes over up to as many empty levels that are spread over fewer than ten atoms.", "run_times": ["r²SCAN and HSE06 on the channel in our DFT code, 2 runs (3 to 12 atoms): 8 to 30 s each on 16 vCPUs (AMD EPYC, Intel Xeon).", "melt, quench and vibrations of the glass with PET-MAD, 6 runs (98 atoms): 808 to 2,066 s each on 4 vCPUs (AMD EPYC, Intel Xeon).", "r²SCAN relaxation of the glass in our DFT code, 6 runs (98 atoms): 106 to 384 s each on 16 vCPUs (AMD EPYC).", "levels of the glass in our DFT code, once with HSE06 and twice with dielectric-dependent PBE0, 6 runs (98 atoms): 179 to 394 s each on 16 vCPUs (AMD EPYC).", "melt and quench of the film with PET-MAD, 16 runs (120 atoms): 1,098 to 4,220 s each on 4 vCPUs (AMD EPYC, Intel Xeon).", "relaxation of the sheet on the film with PET-MAD and D3, 16 runs (156 atoms): 363 to 611 s each on 4 vCPUs (AMD EPYC, Intel Xeon).", "r²SCAN+rVV10 relaxation of the stack in our DFT code, 16 runs (156 atoms): 63 to 130 s each on 16 vCPUs (AMD EPYC, Intel Xeon)."]}